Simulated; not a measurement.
{"formula": "CoVSe2", "space_group": "P-4m2", "property": "band gap", "method": {"name": "HSE06, without phonons or spin–orbit coupling", "program": "dft", "known_error": "In our tests HSE06 and r²SCAN disagreed on which magnets are half-metals, as on Co₂MnSi and Co₂FeSi, and we have no test of one spin's gap against measurement."}, "notes": ["HSE06 exaggerates a metal's splitting of the spins, and can make a half-metal of one that really has no such gap, or no moments.", "The calculation keeps the crystal's symmetry, so it could miss a gap that needs orbitals or charges to order, or atoms to pair.", "The remaining notes are on the crystal's structure and ground state.", "Without a U, r²SCAN+rVV10 can turn an insulating sulfide or selenide with moments into a metal, as r²SCAN did GaV₄S₈ in our tests, though most such metals had no gap in HSE06 either.", "r²SCAN+rVV10 can give a metal moments that are too large, or that the real one lacks, and can choose the wrong order.", "r²SCAN puts the magnetic metals Cr, Fe and Co too low in energy beside many of their compounds, so this crystal's energy above the hull may be too high."], "structure": {"cell": {"a": 3.738, "c": 5.821}, "sites": [["Co", "1a", 0, 0, 0], ["V", "1b", 0.5, 0.5, 0], ["Se", "2g", 0, 0.5, 0.2646]], "relaxed_in": "r²SCAN+rVV10", "starting_structure": "a calculated one from the Alexandria database"}, "values": {"band_gap_eV": 0.0, "gap_of_one_spin_eV": 2.24}, "ground_state": {"method": "r²SCAN+rVV10", "program": "dft", "energy_above_hull_meV_per_atom": 134, "band_gap_eV": 0.0, "magnetic_order": "ferrimagnetic", "kind_of_order_is_decided_in_this_method": false}, "notes_on_the_results": {"notes": ["It is a half-metal in HSE06: the spin of the positive moments has a gap of 2.24 eV, with the Fermi level about 0.9 eV above the gap's lower edge.", "In r²SCAN+rVV10 it is a half-metal too."]}, "run_times": {"this_property": ["HSE06 single point with band energies, 2 runs (4 atoms, 245 k-points, bands at 7 k-points, spin-polarised): 2.6 to 4.2 min each on 16 vCPUs (AMD EPYC).", "PBEsol+U single point, 3 runs (4 atoms, 32 k-points, spin-polarised): 6 to 7 s each on 4 vCPUs (AMD EPYC), summing to 20 s.", "PBEsol+U search for the lowest filling of the orbitals (4 atoms, 32 k-points, spin-polarised, light settings): 22 s on 4 vCPUs (AMD EPYC).", "PBEsol+U single point (4 atoms, 32 k-points, spin-polarised): 6 s on 4 vCPUs (AMD EPYC).", "Together these used 1.9 vCPU-hours."]}}